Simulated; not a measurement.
{"formula": "Sr2AgSn", "space_group": "Fm-3m", "property": "relaxed structure and formation energy", "method": {"name": "r²SCAN", "program": "dft", "known_error": "On alloys and other crystals with few anions or none in our tests, it missed measured formation enthalpies by 0.05 eV per atom and volumes by 1.5% on average. Its competing phases and elements may have used any of our builds. Put on one zero, their energies agreed within 0.13 meV per atom in nine of ten, but about one magnetic run in fifty ended in another state."}, "notes": ["A learned potential took the relaxation's first steps, and DFT finished it. No distortion of lower symmetry was looked for, except any that an order of spins or orbitals brings, so the crystal may be unstable against one.", "The values with spin–orbit coupling rest on a further run, with no atom moved. All the others leave it out.", "The hull is built from a list of measured and predicted phases of these elements, in the same method. Most of those were relaxed by a learned potential and then loosely by DFT, which in a few left the potential's cell as it was.", "In our tests the cohesive energies of 22 transition metals missed by 0.4 eV per atom on average, and a compound carries its elements' errors in proportion.", "The states at the Fermi level are averaged over about 0.1 eV.", "The formation energy is relative to fcc Sr (ferromagnetic in r²SCAN, unlike the real metal; the moments lower that metal by about 8 meV per Sr atom), fcc Ag and grey Sn.", "Our list of phases has no other structure of this formula, so none was compared.", "r²SCAN puts grey tin, the reference for Sn, about 0.1 eV per atom too far below white tin, the metal (against the real difference in Mehl et al., arXiv:2010.07168). So a metal's formation energy can be about 0.1 eV too high for each Sn atom, as our fit to measured intermetallics also finds, with a wide scatter. That changes its energy above the hull only where elemental Sn is a competing phase."], "caution": "Some of these results are doubtful; see the notes after them.", "structure": {"cell": {"a": 7.944}, "sites": [["Sr", "8c", 0.25, 0.25, 0.25], ["Ag", "4a", 0, 0, 0], ["Sn", "4b", 0.5, 0.5, 0.5]], "relaxed_in": "r²SCAN", "before_relaxation": {"source": "a calculated one from the Alexandria database", "space_group": "Fm-3m", "cell": {"a": 7.974}, "sites": [["Sr", "8c", 0.25, 0.25, 0.25], ["Ag", "4a", 0, 0, 0], ["Sn", "4b", 0.5, 0.5, 0.5]]}}, "values": {"formation_energy_eV_per_atom": -0.528, "energy_above_hull_meV_per_atom": 65, "cohesive_energy_eV_per_atom": 2.96, "band_gap_eV": 0.0, "states_at_fermi_level_per_eV_per_atom": 0.61, "unenhanced_sommerfeld_coefficient_mJ_per_K2_per_mol_of_atoms": 1.43, "density_g_per_cm3": 5.32, "volume_Å3_per_atom": 31.33, "magnetic_order": "none", "formation_energy_with_spin_orbit_eV_per_atom": -0.529, "band_gap_with_spin_orbit_eV": 0.0, "states_at_fermi_level_with_spin_orbit_per_eV_per_atom": 0.61, "dimensions_of_bonding": 3, "is_polar": false, "nearest_neighbours_Å": {"Sr–Ag": 3.44, "Sr–Sn": 3.44}, "neighbours": {"Sr": "4 Ag at 3.44 Å, 4 Sn at 3.44 Å and 6 Sr at 3.97 Å", "Ag": "8 Sr at 3.44 Å [cube]", "Sn": "8 Sr at 3.44 Å [cube]"}, "shortest_distances_of_other_pairs_Å": {"Ag–Sn": 3.97}, "lowest_mixture_of_other_formulas": [{"formula": "Sr2Sn", "space_group": "Pnma", "share_of_atoms": 0.5, "formation_energy_eV_per_atom": -0.753, "structure_is_from": "the Materials Project"}, {"formula": "SrAg2", "space_group": "Imma", "share_of_atoms": 0.25, "formation_energy_eV_per_atom": -0.287, "structure_is_from": "the Materials Project"}, {"formula": "SrAgSn", "space_group": "Imm2", "share_of_atoms": 0.25, "formation_energy_eV_per_atom": -0.578, "structure_is_by_analogy": true}], "energy_above_that_mixture_meV_per_atom": 65}, "notes_on_the_results": {"notes": ["In a separate calculation of its elastic constants at 0 K, a strain lowered the structure's energy, so it came out mechanically unstable. These values are for it undistorted.", "The relaxed crystal is itself among the listed phases, one built by analogy with a form of Ca₂AgSn.", "No lower state came from starting with parallel or opposed spins."]}, "run_times": {"relaxation_and_ground_state": ["The learned potential PET-MAD, first guess at the structure, which DFT may not use (4 atoms): 15 s on 4 vCPUs (Intel Xeon).", "r²SCAN single point, 8 runs: from 5 s (4 atoms, 4×4×4 k-mesh, spin-polarised) to 16 s (8 atoms, 256 k-points, spin-polarised, light settings) on 4 vCPUs (AMD EPYC), summing to 64 s.", "r²SCAN relaxation, 2 runs (4 atoms): 6 s (7×7×7 k-mesh, 4 steps) and 9 s (12×12×12 k-mesh, 2 steps) on 4 vCPUs (AMD EPYC).", "r²SCAN single point with band energies (4 atoms, 7×7×7 k-mesh, bands at 72 k-points): 8 s on 4 vCPUs (AMD EPYC).", "r²SCAN single point with density of states (4 atoms, 10×10×10 k-mesh): 9 s on 4 vCPUs (AMD EPYC).", "r²SCAN+SOC single point with density of states (4 atoms, 10×10×10 k-mesh): 10 s on 16 vCPUs (AMD EPYC).", "Together these used 10 vCPU-minutes."]}}